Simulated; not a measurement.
{"formula": "LiTlReBr6", "space_group": "P-31c", "property": "refractive index and optical absorption", "method": {"name": "r²SCAN+rVV10 by independent particles, moved to HSE06's gap, without excitons, local fields, phonons or spin–orbit coupling", "program": "dft", "known_error": "We have no test on magnets, and in our tests on 54 other crystals with direct gaps over 1.2 eV, it missed the refractive index measured below the gap by 3% on average."}, "notes": ["Spin–orbit coupling, which is left out, may change the gap and this spectrum.", "The onsets share the error of HSE06's gap. In our one test on a magnet of a 4d or 5d metal HSE06's gap was about 2 eV wider than the measured one, and in 44 magnetic insulators of 3d metals it missed by 0.7 eV on average.", "The remaining notes are on the crystal's structure and ground state.", "Without a U, the gap in r²SCAN+rVV10 of a compound with moments on an open d shell can be several times too narrow.", "With spin–orbit coupling a gap in r²SCAN+rVV10 is usually too narrow, so it needn't be nearer the real one than the gap without.", "The magnetic orders were compared without spin–orbit coupling, which is strong on Re, and can change which is lowest.", "r²SCAN+rVV10 can choose the wrong magnetic order, or give one to a crystal that really has none."], "caution": "Some of these results are doubtful; see the notes after them.", "structure": {"cell": {"a": 6.783, "c": 13.984}, "sites": [["Li", "2c", "1/3", "2/3", 0.25], ["Tl", "2b", 0, 0, 0], ["Re", "2d", "2/3", "1/3", 0.25], ["Br", "12i", 0.0195, 0.378, 0.6452]], "relaxed_in": "r²SCAN+rVV10", "starting_structure": "a calculated one from the Alexandria database"}, "values": {"refractive_index_at_long_wavelengths": 2.11, "electronic_permittivity": 4.47, "refractive_index_at_589_nm": 2.27, "refractive_index_at_589_nm_by_polarisation": {"across c": 2.26, "along c": 2.31}, "birefringence_at_long_wavelengths": 0.038, "birefringence_at_589_nm": 0.061, "abbe_number": null, "onset_of_direct_absorption_at_1_per_μm_eV": 2.58, "onset_above_band_gap_eV": 0.09, "onset_of_direct_absorption_at_10_per_μm_eV": 2.74, "direct_absorption_at_589_nm_per_μm": 0, "efficiency_of_an_ideal_solar_cell_0.5_μm_thick_by_direct_absorption_percent": 10.9}, "ground_state": {"method": "r²SCAN+rVV10", "program": "dft", "energy_above_hull_meV_per_atom": 60, "magnetic_order": "antiferromagnetic"}, "notes_on_the_results": {"notes": ["Every transition is moved up by 0.81 eV, which makes the least direct gap 2.50 eV, as in HSE06. That is also its band gap, to within 0.02 eV.", "The transition across r²SCAN+rVV10's least direct gap is forbidden or nearly so: its Kane energy 2|p|²/m is under 0.01 eV. The first transition at that point whose mean Kane energy is 1 eV or more lies 1.57 eV higher.", "The polarisations' onsets lie close together: their spread, from where one reaches 1 per μm to where all do, is 0.05 eV.", "Up to 10 eV, the mean ε₂, smoothed by 0.1 eV, has peaks of 1.8 at 2.8 eV, 3.9 at 4.1 eV and 5.2 at 7.0 eV.", "The mean index rises by 0.2782 from 656 to 486 nm, for an Abbe number of 4.6, which doesn't count, since the crystal absorbs at or near those wavelengths.", "Sunlight (AM1.5G) offers 6.3 mA/cm² above the band gap of 2.49 eV, of which a film 500 nm thick on a mirror, with no reflection at its front, absorbs 5.4. With only the radiative loss of a perfect absorber with that gap, a film's efficiency would be 10.9%.", "In a magnet one shift for all transitions is crude, and those within an ion's own shell, which colour many such crystals, are missing. Its magnetic order, with its orbitals, has less symmetry than the given structure, and so adds to any difference between polarisations. Domains, or warmth, would average that part out. With Tl, spin–orbit coupling could lower the edge by anything from almost nothing to about 1.2 eV, and no value from this spectrum is corrected for that. If p, d or f levels of Tl and Re form a band edge, spin–orbit coupling mixes them, which can brighten a weak or forbidden transition, though not one that parity forbids.", "The order of its spins splits polarisations that the given structure makes alike, so the spread of the onsets is unsure, and the birefringence may owe something to that order.", "The remaining notes are on the crystal's structure and ground state.", "The ground state's band edges weren't searched for again with spin–orbit coupling, so its gap with that may be too wide."]}, "run_times": {"this_property": ["HSE06 single point with band energies (36 atoms, 6 k-points, bands at 7 k-points, spin-polarised): 4.5 min on 32 vCPUs (Intel Xeon).", "r²SCAN+rVV10 single point with independent-particle optics (36 atoms, 54 k-points, 359 bands, k·p interpolation between the k-points, spin-polarised): 7.8 min on 16 vCPUs (Intel Xeon).", "r²SCAN+rVV10 single point with independent-particle optics (36 atoms, 54 k-points, 1 k-point for the optics, 88 empty bands, spin-polarised): 1.9 min on 16 vCPUs (Intel Xeon).", "Together these used 5.0 vCPU-hours."]}}